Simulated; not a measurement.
{"formula": "Na3OBr", "space_group": "Pm-3m", "property": "refractive index and optical absorption", "method": {"name": "r²SCAN by independent particles, moved to HSE06's gap, without excitons, local fields, phonons or spin–orbit coupling", "program": "dft", "known_error": "In our tests on 54 crystals with direct gaps over 1.2 eV, it missed the refractive index measured below the gap by 3% on average, while Abbe numbers were about a quarter too high, and absorption near the edge was often only half the measured."}, "notes": ["The onsets share the error of HSE06's gap. In our tests on 150 semiconductors to which it gave 1 to 4 eV, HSE06 missed the measured gap by 0.3 eV on average, and was up to about 1 eV too narrow in ionic ones.", "The remaining notes are on the crystal's structure and ground state.", "The gap in r²SCAN is typically 20 to 30% too narrow, by our tests."], "values": {"refractive_index_at_long_wavelengths": 1.68, "electronic_permittivity": 2.83, "refractive_index_at_589_nm": 1.73, "abbe_number": 20, "onset_of_direct_absorption_at_1_per_μm_eV": 3.4, "onset_above_band_gap_eV": 0.01, "onset_of_direct_absorption_at_10_per_μm_eV": 4.85, "direct_absorption_at_589_nm_per_μm": 0, "efficiency_of_an_ideal_solar_cell_0.5_μm_thick_by_direct_absorption_percent": 1.7}, "structure": {"cell": {"a": 4.536}, "sites": [["Na", "3c", 0, 0.5, 0.5], ["O", "1b", 0.5, 0.5, 0.5], ["Br", "1a", 0, 0, 0]], "relaxed_in": "r²SCAN", "starting_structure": "a calculated one from the Materials Project"}, "ground_state": {"method": "r²SCAN", "program": "dft", "energy_above_hull_meV_per_atom": 0, "magnetic_order": "none"}, "notes_on_the_results": {"notes": ["Every transition is moved up by 0.77 eV, which makes the least direct gap 3.38 eV, as in HSE06. That is also its band gap.", "The transition across r²SCAN's least direct gap, at Γ, is allowed: its Kane energy 2|p|²/m is 3.37 eV, as a mean over polarisations. That is summed over the 3 transitions within about 0.03 eV of the lowest.", "Up to 10 eV, the mean ε₂, smoothed by 0.1 eV, has peaks of 2.4 at 7.0 eV, 3.7 at 8.7 eV and 4.3 at 9.8 eV."]}, "run_times": {"this_property": ["HSE06 single point with band energies (5 atoms, 5×5×5 k-mesh, bands at 3 k-points): 4 s on 16 vCPUs (AMD EPYC).", "r²SCAN single point with independent-particle optics (5 atoms, 256 k-points, 40 bands, k·p interpolation between the k-points): 14 s on 4 vCPUs (Intel Xeon).", "r²SCAN single point with independent-particle optics (5 atoms, 256 k-points, 1 k-point for the optics, 10 empty bands): 5 s on 4 vCPUs (Intel Xeon).", "Together these used 2.3 vCPU-minutes."]}}